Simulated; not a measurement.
{"formula": "WBe2", "space_group": "P6_3/mmc", "property": "optical response and colour of a metal", "method": {"name": "r²SCAN", "program": "dft", "known_error": "In our tests on 21 metals, its reflectance near 633 nm missed the measured one by 4 percentage points in the median, but by 19 to 28 in copper, TiN and AuAl₂, and in an earlier test by 38 in VN."}, "notes": ["The spectrum is that of independent particles, without local fields or spin–orbit coupling. The free electrons' damping isn't calculated, but taken as 0.1 eV. The transitions between bands are smeared by 0.1 eV, and their lifetimes, which would smooth peaks and dips, are left out.", "A reflectance is a flat surface's at normal incidence, and the colour is that of its mirror reflection in daylight. They and ε are means over polarisations. The film is free-standing and has that mean ε, and the sunlight is AM1.5G. The sphere is far smaller than the wavelength, and a value for a range is a mean over photon energy.", "The lowest plasmon is taken as the first energy at which ε₁ rises through zero with an ε₂ under 2, or under 5 if that zero is sharp. The strongest peak of energy loss can lie far higher. Over 8 eV ε₁ often grazes zero, so the plasmon can be many eV wide, and another zero could have counted. Its energy hasn't been tested against measurement."], "structure": {"cell": {"a": 4.441, "c": 7.302}, "sites": [["W", "4f", "1/3", "2/3", 0.0628], ["Be", "2a", 0, 0, 0], ["Be", "6h", 0.8298, 0.6596, 0.25]], "relaxed_in": "r²SCAN", "starting_structure": "a calculated one from the Materials Project"}, "values": {"unscreened_plasma_energy_of_free_electrons_eV": 3.46, "least_unscreened_plasma_energy_over_polarisations_eV": 3.07, "polarisation_of_plasmon_and_onset": "along c", "lowest_plasmon_eV": 23.31, "interband_onset_eV": null, "reflectance_percent": {"450 nm": 52, "550 nm": 56, "633 nm": 58, "650 nm": 58}, "permittivity_at_633_nm": {"ε1": 3.9, "ε2": 29}, "interband_ε2": {"0.5 eV": 45, "0.75 eV": 37, "1 eV": 29, "1.25 eV": 28, "1.5 eV": 34, "2 eV": 28, "3 eV": 20, "5 eV": 12}, "colour_CIELAB": {"L*": 80, "a*": 0, "b*": 3, "C*": 3}, "sunlight_absorbed_by_an_opaque_piece_percent": 42, "daylight_through_a_10_nm_film_percent": 17, "width_of_hyperbolic_range_eV": 0.0, "absorption_of_a_small_sphere_in_water_um2_per_um3": {"400 to 700 nm": 11, "700 to 1350 nm": 3.8}, "mean_interband_ε2_from_800_to_2500_nm": 34}, "ground_state": {"method": "r²SCAN", "program": "dft", "energy_above_hull_meV_per_atom": 0, "magnetic_order": "none"}, "notes_on_the_results": {"notes": ["The free electrons' plasma energy is 3.46 eV (3.1 across c and 4.1 along c). The plasmon is given for light polarised along c, where the crystal conducts best. That polarisation's ε₁ first rises through zero at 1.06 eV, but with an ε₂ of 24 that is too damped to count as a plasmon. The lowest zero that is sharp, or has little loss, is the plasmon at 23.31 eV.", "Up to 8 eV, the mean ε₂ of the transitions between bands has a local peak of 34 at 1.5 eV. For light polarised along c, the ε₂ of the transitions between bands is already over 1 at 0.3 eV, the lowest energy that is looked at, so no onset is given. A clear window, in which it stays under 1 just above the plasmon, is looked for only where the plasmon lies under 5 eV.", "The absorption of a small sphere of it in water has no strong, clear peak between 0.5 and 5 eV, but rises to 45 μm² per μm³ by 5 eV. The sphere's plasmon needs ε₁ near −3.5 and a small ε₂.", "From 6.50 eV to 7.14 eV, ε₁ is negative for one polarisation and positive for another, and that is the widest of several such stretches. But to count as hyperbolic it has to be larger in size than ε₂ in both, and no such range is 0.05 eV wide. Within that stretch it comes nearest at 6.64 eV, where ε is −1.6 + 6.0i across c and 0.61 + 6.3i along c.", "The remaining notes are on the crystal's structure and ground state.", "An estimate puts this formula's other structure higher. It rests on a stored DFT result in the DFT code's r²SCAN+rVV10, shifted by a fit to the scale of the DFT code's r²SCAN. Only the shift depends on a structure that a learned potential relaxed."]}, "run_times": {"this_property": ["r²SCAN single point with independent-particle optics (12 atoms, 600 k-points, 63 empty bands): 16 min on 4 vCPUs (AMD EPYC)."]}}